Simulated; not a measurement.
{"formula": "RbTiSn2Cl8", "space_group": "P-1", "property": "electric field gradients and quadrupole couplings", "method": {"name": "r²SCAN+U+rVV10 (U = 1.4 eV on Ti)", "program": "dft", "known_error": "In our tests on 74 crystals, none a known magnet or with a U, 83 quadrupole couplings lay typically 10% from the measured ones, but small ones can be far off, and in four salts with nearly degenerate d orbitals Fe's Mössbauer splittings were mostly 1.6 to 3 times too large."}, "notes": ["The gradients are for atoms at rest. Vzz is the tensor's principal value of largest size. A coupling is the size of eQVzz/h, for the isotope's tabulated quadrupole moment Q (Stone, IAEA, INDC(NDS)-0833, 2021). A site's number counts its element's sites in the structure's order.", "Spin–orbit coupling is left out, which can move the gradients at and beside Sn. In our tests it moved some heavy elements' by next to nothing, and Bi's in Bi₂Se₃ by over half.", "The gradients are those of the magnetic state, whose order, uneven filling of the orbitals or slight distortion can give a site a gradient or an asymmetry that the structure's symmetry forbids. Where it makes a site's atoms differ, the largest is given. An NQR line leaves out the hyperfine field of that order, which would split it.", "The remaining notes are on the crystal's structure and ground state.", "In our tests on five chlorides and bromides, the gap in r²SCAN with a U was up to 1.5 eV too narrow.", "r²SCAN+U+rVV10 can choose the wrong magnetic order, or give one to a crystal that really has none.", "A U can give moments to a compound with one d electron that really has none, as it does the metal SrVO₃, and VO₂, whose ions really pair."], "caution": "Some of these results are doubtful; see the notes after them.", "values": {"sites": {"Rb": {"Vzz_1e21_V_per_m2": 3.38, "asymmetry": 0.07, "isotope": "87Rb", "quadrupole_coupling_size_MHz": 10.9, "highest_NQR_line_MHz": 5.46}, "Ti": {"Vzz_1e21_V_per_m2": 4.63, "asymmetry": 0.84, "isotope": "49Ti", "quadrupole_coupling_size_MHz": 27.7, "highest_NQR_line_MHz": 5.48}, "Sn": {"Vzz_1e21_V_per_m2": -10.4, "asymmetry": 0.11}, "Cl1": {"Vzz_1e21_V_per_m2": -8.92, "asymmetry": 0.67, "Vzz_axis": "at 86° to its shortest bond (to Ti)", "isotope": "35Cl", "quadrupole_coupling_size_MHz": 17.6, "highest_NQR_line_MHz": 9.45}, "Cl2": {"Vzz_1e21_V_per_m2": 7.31, "asymmetry": 0.47, "Vzz_axis": "towards a neighbouring Ti", "isotope": "35Cl", "quadrupole_coupling_size_MHz": 14.4, "highest_NQR_line_MHz": 7.48}, "Cl3": {"Vzz_1e21_V_per_m2": 3.62, "asymmetry": 0.97, "isotope": "35Cl", "quadrupole_coupling_size_MHz": 7.15, "highest_NQR_line_MHz": 4.1}, "Cl4": {"Vzz_1e21_V_per_m2": 8.06, "asymmetry": 0.47, "Vzz_axis": "at 22° to its shortest bond (to Sn)", "isotope": "35Cl", "quadrupole_coupling_size_MHz": 15.9, "highest_NQR_line_MHz": 8.25}}}, "structure": {"cell": {"a": 6.493, "b": 6.519, "c": 8.384, "alpha": 69.83, "beta": 86.14, "gamma": 86.1}, "sites": [["Rb", "1a", 0, 0, 0], ["Ti", "1b", 0, 0, 0.5], ["Sn", "2i", 0.48, 0.3547, 0.2689], ["Cl", "2i", 0.0814, 0.3154, 0.2322], ["Cl", "2i", 0.2009, 0.7574, 0.3927], ["Cl", "2i", 0.2996, 0.0791, 0.6275], ["Cl", "2i", 0.4645, 0.7502, 0.0057]], "relaxed_in": "r²SCAN+U+rVV10 (U = 1.4 eV on Ti)", "starting_structure": "a calculated one from the Alexandria database"}, "ground_state": {"method": "r²SCAN+U+rVV10", "program": "dft", "energy_above_hull_meV_per_atom": 29, "magnetic_order": "ferromagnetic", "kind_of_order_is_decided_in_this_method": false}, "notes_on_the_results": {"notes": ["By Löwdin's projections, Cl1's p orbital along the axis of Vzz holds 1.93 electrons, and the two across it 1.78 each on average; Cl2's p orbital along the axis of Vzz holds 1.75 electrons, and the two across it 1.89 each on average; Cl4's p orbital along the axis of Vzz holds 1.70 electrons, and the two across it 1.88 each on average. These counts move charge from anions to cations, so they compare only between sites with like neighbours, and to about 0.03 electron. In our tests an imbalance of under 0.2 electron followed the gradient poorly.", "Where the asymmetry is near 1, Vzz's sign and axis say little.", "The remaining notes are on the crystal's structure and ground state.", "The crystal's relaxation moved far from the starting structure.", "The magnetic order is undecided, since the lowest states are too close to rank with confidence.", "The electrons with a U may settle in several states, and this is the lowest that a search found in this cell."]}, "run_times": {"this_property": ["r²SCAN+U+rVV10 single point with electric field gradients (12 atoms, 120 k-points, spin-polarised): 15 s on 16 vCPUs (AMD EPYC).", "r²SCAN+U+rVV10 single point (12 atoms, 120 k-points, spin-polarised): 21 s on 16 vCPUs (AMD EPYC).", "Together these used 9.6 vCPU-minutes."]}}